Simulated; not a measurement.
{"formula": "NaCeTe2", "space_group": "R-3m", "property": "orbital make-up of the electronic states", "method": {"name": "r²SCAN+rVV10, with Löwdin's projections of the states", "program": "our DFT code", "known_error": "In our tests on 61 crystals, our DFT code and VASP agreed within 0.05 eV on a centre and 1 point on a share nine times in ten, but another choice of orbitals often changes a share by 10 to 60% of itself, and typically moves a centre by 0.1 eV, or by 0.3 for an early metal's d and 0.7 for a metal's p."}, "notes": ["Our DFT code projects the states on free atoms' orbitals, made orthogonal by Löwdin's method, and our own script averages over energy, so counts and shares are approximate.", "A shell's centre is the mean energy of the middle 80% of its filled states, over all its element's atoms, and its marks are the means around their 10% and 90% points. Its count includes its share of the bonds, so a formally empty shell has one too.", "Energies are from the valence-band top, and states are counted down to −12 eV, or −17 for Ce 5d, Te 5s and Te 5p. A shell may have gaps between its marks, so its centre is a mean and needn't be a level. Weight in a distant band can pull a mark far out, and the centre too.", "The shares of the highest filled and the lowest empty state are means over any states that are degenerate with them. Those within 0.3 eV can differ, since a flatter band nearby can outweigh that state.", "The rest of the states lies in shells that aren't named, such as most elements' outer s, or in no orbital, as between the atoms. Most metals' empty p shells aren't projected on, so their neighbours' counts and shares take in part of that weight.", "The d shell of Ce is wide enough to take in part of the neighbours' states, so its weight in the filled states can be too high.", "These states are calculated without spin–orbit coupling, which would split Ce 4f and Te 5p.", "The remaining notes are on the crystal's structure and ground state.", "r²SCAN leaves the 4f electron of trivalent Ce at the Fermi level, which can make an insulator a metal. A partly filled 4f shell has several states in r²SCAN, and a calculation can end in one that is up to 0.1 eV per atom above the lowest.", "r²SCAN+rVV10 can choose the wrong magnetic order, or give one to a crystal that really has none."], "caution": "The crystal's structure or ground state is in some doubt; see the notes after the results.", "structure": {"cell": {"a": 4.578, "c": 22.165}, "sites": [["Na", "3a", 0, 0, 0], ["Ce", "3b", 0, 0, 0.5], ["Te", "6c", 0, 0, 0.2478]], "relaxed_in": "r²SCAN+rVV10", "starting_structure": "a calculated one from the Open Quantum Materials Database"}, "values": {"filled_shells": {"Ce 5d": {"electrons_per_atom": 1.8, "centre_eV": null, "lower_mark_eV": null, "upper_mark_eV": -1.6}, "Ce 4f": {"electrons_per_atom": 1.2, "centre_eV": -0.17, "lower_mark_eV": -1.5, "upper_mark_eV": 0.0}, "Te 5s": {"electrons_per_atom": 1.7, "centre_eV": -10.55, "lower_mark_eV": -10.8, "upper_mark_eV": -10.3}, "Te 5p": {"electrons_per_atom": 4.7, "centre_eV": -2.14, "lower_mark_eV": -3.2, "upper_mark_eV": -1.3}}, "shares_within_0.3_eV_of_the_valence_band_top_percent": {"Ce 4f": 99}, "shares_within_0.3_eV_of_the_conduction_band_bottom_percent": {"Ce 4f": 89, "Ce 5d": 6, "Te 5p": 3, "the rest": 2}, "shares_of_the_highest_filled_state_percent": {"Ce 4f": 100}, "shares_of_the_lowest_empty_state_percent": {"Ce 4f": 95, "Ce 5d": 4, "the rest": 1}}, "ground_state": {"method": "r²SCAN+rVV10", "program": "our DFT code", "energy_above_hull_meV_per_atom": 0, "magnetic_order": "antiferromagnetic", "kind_of_order_is_decided_in_this_method": false}, "notes_on_the_results": {"notes": ["Part of Ce 5d lies far down, among the s bands, which pull its lower mark down to −9.1 eV, and can pull its centre too, which comes out at −2.90 eV, so neither is given as a value.", "The remaining notes are on the crystal's structure and ground state.", "The magnetic order is undecided, since the states that were compared may fill their orbitals differently.", "Beside the open 4f shell of trivalent Ce, the gap in r²SCAN+rVV10 usually opens at the 4f levels, and one of this size was typically a third of HSE06's in our tests."]}, "run_times": {"this_property": ["Our DFT code, r²SCAN+rVV10 single point with density of states (8 atoms, 196 k-points, 1,183-point k-mesh for the density of states, spin-polarised): 76 s on 16 vCPUs (Intel Xeon)."]}}